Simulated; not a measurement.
{"series": "on α-cristobalite SiO₂(101) with 4.9 single silanols per nm²: first WF₆ binds at O–H and loses F as HF; and in this step a molecule swaps Et for the grafted group's F", "what_changes": "the molecule", "about": "These values are gathered from the members' own records, and the series may have further members that aren't given here. A pair of members is compared in the methods that have both. The methods disagree on it if two put it in opposite orders, each by more than any stated margin, and it's otherwise too close to tell if one is within that margin. Signs are counted likewise. A percentage is null where the mean size is within the margin. Agreement between methods doesn't show that they're right.", "quantities": [{"quantity": "the barrier from the lowest earlier minimum on the surface to the saddle, in eV", "methods_and_checks": [{"for": ["AlEt₃ monomer", "ZnEt₂"], "about": "Plane-wave PAW DFT on slabs in the DFT code, with no zero-point terms. A learned potential proposed the structures, r²SCAN+rVV10 converged them, and any other method is a single point on those. This sort of step hasn't been checked against measurements. Where 17 of our saddles' energies from the gas were set against experiments, mostly for small molecules on silicon and metals, r²SCAN+rVV10 was off by 0.38 eV on average (70% of their mean size), and too low in 16. On the same structures the error was 0.30 eV (55%) in rev-vdW-DF2, 0.28 eV (51%) in RPBE. RPBE has no dispersion term, so can put a state that dispersion binds, as it does a large adsorbed molecule, far too high. The methods' agreement is therefore also counted without it. A value “on a cluster” is a hybrid's on the slab, corrected to the named method on a cluster that is cut from it, and so isn't independent of that hybrid's."}, {"for": ["BEt₃"], "about": "Plane-wave PAW DFT on slabs in the DFT code, with no zero-point terms. A learned potential proposed the structures, r²SCAN+rVV10 converged them, and any other method is a single point on those. This sort of step hasn't been checked against measurements. Where 17 of our saddles' energies from the gas were set against experiments, mostly for small molecules on silicon and metals, r²SCAN+rVV10 was off by 0.38 eV on average (70% of their mean size), and too low in 16. On the same structures the error was 0.30 eV (55%) in rev-vdW-DF2, 0.28 eV (51%) in RPBE. RPBE has no dispersion term, so can put a state that dispersion binds, as it does a large adsorbed molecule, far too high. The methods' agreement is therefore also counted without it."}], "members": [{"member": "AlEt₃ monomer", "r²SCAN+rVV10": 0.46, "HSE06-D3(BJ)": 0.63, "rev-vdW-DF2": 0.5, "RPBE": 1.02, "ωB97M-V on a cluster": 0.65}, {"member": "BEt₃", "r²SCAN+rVV10": 1.25, "HSE06-D3(BJ)": 1.44, "rev-vdW-DF2": 1.31, "RPBE": 1.84, "ωB97M-V": 1.34}, {"member": "ZnEt₂", "note": "Its own record lists a doubt.", "r²SCAN+rVV10": 0.5, "HSE06-D3(BJ)": 0.68, "rev-vdW-DF2": 0.63, "RPBE": 0.96, "ωB97M-V on a cluster": 0.66}], "agreement": {"margin": 0.03, "all methods but RPBE and ωB97M-V on a cluster": {"on_each_member's_sign": {"agree": 3, "disagree": 0}, "on_each_pair's_order": {"agree": 3, "disagree": 0}}, "all methods": {"on_each_member's_sign": {"agree": 3, "disagree": 0}, "on_each_pair's_order": {"agree": 2, "disagree": 1}}, "HSE06-D3(BJ) against r²SCAN+rVV10": {"on_each_member's_sign": {"agree": 3, "disagree": 0}, "on_each_pair's_order": {"agree": 3, "disagree": 0}, "mean_difference": 0.18, "mean_absolute_difference_as_percent_of_the_mean_size": 24.4, "mean_absolute_difference_in_changes_between_members_as_percent_of_their_mean_size": 2.5}, "rev-vdW-DF2 against r²SCAN+rVV10": {"on_each_member's_sign": {"agree": 3, "disagree": 0}, "on_each_pair's_order": {"agree": 3, "disagree": 0}, "mean_difference": 0.0767, "mean_absolute_difference_as_percent_of_the_mean_size": 10.4, "mean_absolute_difference_in_changes_between_members_as_percent_of_their_mean_size": 11.4}, "RPBE against r²SCAN+rVV10": {"on_each_member's_sign": {"agree": 3, "disagree": 0}, "on_each_pair's_order": {"agree": 2, "disagree": 1}, "mean_difference": 0.537, "mean_absolute_difference_as_percent_of_the_mean_size": 72.9, "mean_absolute_difference_in_changes_between_members_as_percent_of_their_mean_size": 16.5}, "ωB97M-V on a cluster against r²SCAN+rVV10": {"on_each_member's_sign": {"agree": 2, "disagree": 0}, "on_each_pair's_order": {"agree": 0, "disagree": 0, "too_close_to_tell": 1}, "mean_difference": 0.175, "mean_absolute_difference_as_percent_of_the_mean_size": 36.5, "mean_absolute_difference_in_changes_between_members_as_percent_of_their_mean_size": 75.0}}}, {"quantity": "the largest rise on the whole way from the reactants to the products, any desorption included, in eV", "methods_and_checks": [{"for": ["AlEt₃ monomer", "ZnEt₂"], "about": "Plane-wave PAW DFT on slabs in the DFT code, with no zero-point terms. A learned potential proposed the structures, r²SCAN+rVV10 converged them, and any other method is a single point on those. This sort of step hasn't been checked against measurements. Where 17 of our saddles' energies from the gas were set against experiments, mostly for small molecules on silicon and metals, r²SCAN+rVV10 was off by 0.38 eV on average (70% of their mean size), and too low in 16. On the same structures the error was 0.30 eV (55%) in rev-vdW-DF2, 0.28 eV (51%) in RPBE. RPBE has no dispersion term, so can put a state that dispersion binds, as it does a large adsorbed molecule, far too high. The methods' agreement is therefore also counted without it. A value “on a cluster” is a hybrid's on the slab, corrected to the named method on a cluster that is cut from it, and so isn't independent of that hybrid's."}, {"for": ["BEt₃"], "about": "Plane-wave PAW DFT on slabs in the DFT code, with no zero-point terms. A learned potential proposed the structures, r²SCAN+rVV10 converged them, and any other method is a single point on those. This sort of step hasn't been checked against measurements. Where 17 of our saddles' energies from the gas were set against experiments, mostly for small molecules on silicon and metals, r²SCAN+rVV10 was off by 0.38 eV on average (70% of their mean size), and too low in 16. On the same structures the error was 0.30 eV (55%) in rev-vdW-DF2, 0.28 eV (51%) in RPBE. RPBE has no dispersion term, so can put a state that dispersion binds, as it does a large adsorbed molecule, far too high. The methods' agreement is therefore also counted without it."}], "members": [{"member": "AlEt₃ monomer", "r²SCAN+rVV10": 1.65, "HSE06-D3(BJ)": 1.49, "rev-vdW-DF2": 1.33, "RPBE": 1.02, "ωB97M-V on a cluster": 1.65}, {"member": "BEt₃", "r²SCAN+rVV10": 1.25, "HSE06-D3(BJ)": 1.44, "rev-vdW-DF2": 1.31, "RPBE": 2.3, "ωB97M-V": 1.34}, {"member": "ZnEt₂", "note": "Its own record lists a doubt.", "r²SCAN+rVV10": 1.73, "HSE06-D3(BJ)": 1.54, "rev-vdW-DF2": 1.23, "RPBE": 1.39, "ωB97M-V on a cluster": 1.7}], "agreement": {"margin": 0.03, "all methods but RPBE and ωB97M-V on a cluster": {"on_each_member's_sign": {"agree": 3, "disagree": 0}, "on_each_pair's_order": {"agree": 0, "disagree": 2, "too_close_to_tell": 1}}, "all methods": {"on_each_member's_sign": {"agree": 3, "disagree": 0}, "on_each_pair's_order": {"agree": 0, "disagree": 3}}, "HSE06-D3(BJ) against r²SCAN+rVV10": {"on_each_member's_sign": {"agree": 3, "disagree": 0}, "on_each_pair's_order": {"agree": 3, "disagree": 0}, "mean_difference": -0.0533, "mean_absolute_difference_as_percent_of_the_mean_size": 11.7, "mean_absolute_difference_in_changes_between_members_as_percent_of_their_mean_size": 79.2}, "rev-vdW-DF2 against r²SCAN+rVV10": {"on_each_member's_sign": {"agree": 3, "disagree": 0}, "on_each_pair's_order": {"agree": 0, "disagree": 2, "too_close_to_tell": 1}, "mean_difference": -0.253, "mean_absolute_difference_as_percent_of_the_mean_size": 19.0, "mean_absolute_difference_in_changes_between_members_as_percent_of_their_mean_size": 116.7}, "RPBE against r²SCAN+rVV10": {"on_each_member's_sign": {"agree": 3, "disagree": 0}, "on_each_pair's_order": {"agree": 1, "disagree": 2}, "mean_difference": 0.0267, "mean_absolute_difference_as_percent_of_the_mean_size": 43.6, "mean_absolute_difference_in_changes_between_members_as_percent_of_their_mean_size": 350.0}, "ωB97M-V on a cluster against r²SCAN+rVV10": {"on_each_member's_sign": {"agree": 2, "disagree": 0}, "on_each_pair's_order": {"agree": 1, "disagree": 0}, "mean_difference": -0.015, "mean_absolute_difference_as_percent_of_the_mean_size": 0.9, "mean_absolute_difference_in_changes_between_members_as_percent_of_their_mean_size": 37.5}}}, {"quantity": "the saddle's energy from the gas, in eV", "methods_and_checks": [{"for": ["AlEt₃ monomer", "ZnEt₂"], "about": "Plane-wave PAW DFT on slabs in the DFT code, with no zero-point terms. A learned potential proposed the structures, r²SCAN+rVV10 converged them, and any other method is a single point on those. This sort of step hasn't been checked against measurements. Where 17 of our saddles' energies from the gas were set against experiments, mostly for small molecules on silicon and metals, r²SCAN+rVV10 was off by 0.38 eV on average (70% of their mean size), and too low in 16. On the same structures the error was 0.30 eV (55%) in rev-vdW-DF2, 0.28 eV (51%) in RPBE. RPBE has no dispersion term, so can put a state that dispersion binds, as it does a large adsorbed molecule, far too high. The methods' agreement is therefore also counted without it. A value “on a cluster” is a hybrid's on the slab, corrected to the named method on a cluster that is cut from it, and so isn't independent of that hybrid's."}, {"for": ["BEt₃"], "about": "Plane-wave PAW DFT on slabs in the DFT code, with no zero-point terms. A learned potential proposed the structures, r²SCAN+rVV10 converged them, and any other method is a single point on those. This sort of step hasn't been checked against measurements. Where 17 of our saddles' energies from the gas were set against experiments, mostly for small molecules on silicon and metals, r²SCAN+rVV10 was off by 0.38 eV on average (70% of their mean size), and too low in 16. On the same structures the error was 0.30 eV (55%) in rev-vdW-DF2, 0.28 eV (51%) in RPBE. RPBE has no dispersion term, so can put a state that dispersion binds, as it does a large adsorbed molecule, far too high. The methods' agreement is therefore also counted without it."}], "members": [{"member": "AlEt₃ monomer", "r²SCAN+rVV10": -0.82, "HSE06-D3(BJ)": -0.69, "rev-vdW-DF2": -0.59, "RPBE": 0.99, "ωB97M-V on a cluster": -0.69}, {"member": "BEt₃", "r²SCAN+rVV10": 0.66, "HSE06-D3(BJ)": 0.85, "rev-vdW-DF2": 0.83, "RPBE": 2.3, "ωB97M-V": 0.72}, {"member": "ZnEt₂", "note": "Its own record lists a doubt.", "r²SCAN+rVV10": -0.25, "HSE06-D3(BJ)": -0.09, "rev-vdW-DF2": 0.07, "RPBE": 1.39, "ωB97M-V on a cluster": -0.08}], "agreement": {"margin": 0.03, "all methods but RPBE and ωB97M-V on a cluster": {"on_each_member's_sign": {"agree": 2, "disagree": 1}, "on_each_pair's_order": {"agree": 3, "disagree": 0}}, "all methods": {"on_each_member's_sign": {"agree": 1, "disagree": 2}, "on_each_pair's_order": {"agree": 3, "disagree": 0}}, "HSE06-D3(BJ) against r²SCAN+rVV10": {"on_each_member's_sign": {"agree": 3, "disagree": 0}, "on_each_pair's_order": {"agree": 3, "disagree": 0}, "mean_difference": 0.16, "mean_absolute_difference_as_percent_of_the_mean_size": 27.7, "mean_absolute_difference_in_changes_between_members_as_percent_of_their_mean_size": 4.1}, "rev-vdW-DF2 against r²SCAN+rVV10": {"on_each_member's_sign": {"agree": 2, "disagree": 1}, "on_each_pair's_order": {"agree": 3, "disagree": 0}, "mean_difference": 0.24, "mean_absolute_difference_as_percent_of_the_mean_size": 41.6, "mean_absolute_difference_in_changes_between_members_as_percent_of_their_mean_size": 10.1}, "RPBE against r²SCAN+rVV10": {"on_each_member's_sign": {"agree": 1, "disagree": 2}, "on_each_pair's_order": {"agree": 3, "disagree": 0}, "mean_difference": 1.7, "mean_absolute_difference_as_percent_of_the_mean_size": 294.2, "mean_absolute_difference_in_changes_between_members_as_percent_of_their_mean_size": 11.5}, "ωB97M-V on a cluster against r²SCAN+rVV10": {"on_each_member's_sign": {"agree": 2, "disagree": 0}, "on_each_pair's_order": {"agree": 1, "disagree": 0}, "mean_difference": 0.15, "mean_absolute_difference_as_percent_of_the_mean_size": 28.0, "mean_absolute_difference_in_changes_between_members_as_percent_of_their_mean_size": 7.0}}}, {"quantity": "the adsorption energy, in eV", "methods_and_checks": [{"for": ["AlEt₃ monomer", "ZnEt₂"], "about": "Plane-wave PAW DFT on slabs in the DFT code, with no zero-point terms. A learned potential proposed the structures, r²SCAN+rVV10 converged them, and any other method is a single point on those. This sort of step hasn't been checked against measurements. Where 17 of our saddles' energies from the gas were set against experiments, mostly for small molecules on silicon and metals, r²SCAN+rVV10 was off by 0.38 eV on average (70% of their mean size), and too low in 16. On the same structures the error was 0.30 eV (55%) in rev-vdW-DF2, 0.28 eV (51%) in RPBE. RPBE has no dispersion term, so can put a state that dispersion binds, as it does a large adsorbed molecule, far too high. The methods' agreement is therefore also counted without it. A value “on a cluster” is a hybrid's on the slab, corrected to the named method on a cluster that is cut from it, and so isn't independent of that hybrid's."}, {"for": ["BEt₃"], "about": "Plane-wave PAW DFT on slabs in the DFT code, with no zero-point terms. A learned potential proposed the structures, r²SCAN+rVV10 converged them, and any other method is a single point on those. This sort of step hasn't been checked against measurements. Where 17 of our saddles' energies from the gas were set against experiments, mostly for small molecules on silicon and metals, r²SCAN+rVV10 was off by 0.38 eV on average (70% of their mean size), and too low in 16. On the same structures the error was 0.30 eV (55%) in rev-vdW-DF2, 0.28 eV (51%) in RPBE. RPBE has no dispersion term, so can put a state that dispersion binds, as it does a large adsorbed molecule, far too high. The methods' agreement is therefore also counted without it."}], "members": [{"member": "AlEt₃ monomer", "r²SCAN+rVV10": -1.27, "HSE06-D3(BJ)": -1.32, "rev-vdW-DF2": -1.09, "RPBE": -0.03, "ωB97M-V on a cluster": -1.33}, {"member": "BEt₃", "r²SCAN+rVV10": -0.59, "HSE06-D3(BJ)": -0.59, "rev-vdW-DF2": -0.49, "RPBE": 0.46, "ωB97M-V": -0.61}, {"member": "ZnEt₂", "note": "Its own record lists a doubt.", "r²SCAN+rVV10": -0.75, "HSE06-D3(BJ)": -0.77, "rev-vdW-DF2": -0.56, "RPBE": 0.43, "ωB97M-V on a cluster": -0.74}], "agreement": {"margin": 0.03, "all methods but RPBE and ωB97M-V on a cluster": {"on_each_member's_sign": {"agree": 3, "disagree": 0}, "on_each_pair's_order": {"agree": 3, "disagree": 0}}, "all methods": {"on_each_member's_sign": {"agree": 0, "disagree": 2, "too_close_to_tell": 1}, "on_each_pair's_order": {"agree": 2, "disagree": 0, "too_close_to_tell": 1}}, "HSE06-D3(BJ) against r²SCAN+rVV10": {"on_each_member's_sign": {"agree": 3, "disagree": 0}, "on_each_pair's_order": {"agree": 3, "disagree": 0}, "mean_difference": -0.0233, "mean_absolute_difference_as_percent_of_the_mean_size": 2.7, "mean_absolute_difference_in_changes_between_members_as_percent_of_their_mean_size": 7.4}, "rev-vdW-DF2 against r²SCAN+rVV10": {"on_each_member's_sign": {"agree": 3, "disagree": 0}, "on_each_pair's_order": {"agree": 3, "disagree": 0}, "mean_difference": 0.157, "mean_absolute_difference_as_percent_of_the_mean_size": 18.0, "mean_absolute_difference_in_changes_between_members_as_percent_of_their_mean_size": 13.2}, "RPBE against r²SCAN+rVV10": {"on_each_member's_sign": {"agree": 0, "disagree": 2, "too_close_to_tell": 1}, "on_each_pair's_order": {"agree": 2, "disagree": 0, "too_close_to_tell": 1}, "mean_difference": 1.16, "mean_absolute_difference_as_percent_of_the_mean_size": 133.0, "mean_absolute_difference_in_changes_between_members_as_percent_of_their_mean_size": 27.9}, "ωB97M-V on a cluster against r²SCAN+rVV10": {"on_each_member's_sign": {"agree": 2, "disagree": 0}, "on_each_pair's_order": {"agree": 1, "disagree": 0}, "mean_difference": -0.025, "mean_absolute_difference_as_percent_of_the_mean_size": 3.5, "mean_absolute_difference_in_changes_between_members_as_percent_of_their_mean_size": 13.5}}}, {"quantity": "the reaction energy, in eV", "methods_and_checks": [{"for": ["AlEt₃ monomer", "ZnEt₂"], "about": "Plane-wave PAW DFT on slabs in the DFT code, with no zero-point terms. A learned potential proposed the structures, r²SCAN+rVV10 converged them, and any other method is a single point on those. This sort of step hasn't been checked against measurements. Where 17 of our saddles' energies from the gas were set against experiments, mostly for small molecules on silicon and metals, r²SCAN+rVV10 was off by 0.38 eV on average (70% of their mean size), and too low in 16. On the same structures the error was 0.30 eV (55%) in rev-vdW-DF2, 0.28 eV (51%) in RPBE. RPBE has no dispersion term, so can put a state that dispersion binds, as it does a large adsorbed molecule, far too high. The methods' agreement is therefore also counted without it. A value “on a cluster” is a hybrid's on the slab, corrected to the named method on a cluster that is cut from it, and so isn't independent of that hybrid's."}, {"for": ["BEt₃"], "about": "Plane-wave PAW DFT on slabs in the DFT code, with no zero-point terms. A learned potential proposed the structures, r²SCAN+rVV10 converged them, and any other method is a single point on those. This sort of step hasn't been checked against measurements. Where 17 of our saddles' energies from the gas were set against experiments, mostly for small molecules on silicon and metals, r²SCAN+rVV10 was off by 0.38 eV on average (70% of their mean size), and too low in 16. On the same structures the error was 0.30 eV (55%) in rev-vdW-DF2, 0.28 eV (51%) in RPBE. RPBE has no dispersion term, so can put a state that dispersion binds, as it does a large adsorbed molecule, far too high. The methods' agreement is therefore also counted without it."}], "members": [{"member": "AlEt₃ monomer", "r²SCAN+rVV10": -0.61, "HSE06-D3(BJ)": -0.65, "rev-vdW-DF2": -0.58, "RPBE": -0.2}, {"member": "BEt₃", "r²SCAN+rVV10": -0.03, "HSE06-D3(BJ)": -0.1, "rev-vdW-DF2": 0.01, "RPBE": 0.3, "ωB97M-V": -0.13}, {"member": "ZnEt₂", "note": "Its own record lists a doubt.", "r²SCAN+rVV10": 0.33, "HSE06-D3(BJ)": 0.25, "rev-vdW-DF2": 0.32, "RPBE": 0.71}], "agreement": {"margin": 0.03, "all methods but RPBE": {"on_each_member's_sign": {"agree": 2, "disagree": 0, "too_close_to_tell": 1}, "on_each_pair's_order": {"agree": 3, "disagree": 0}}, "all methods": {"on_each_member's_sign": {"agree": 2, "disagree": 1}, "on_each_pair's_order": {"agree": 3, "disagree": 0}}, "HSE06-D3(BJ) against r²SCAN+rVV10": {"on_each_member's_sign": {"agree": 2, "disagree": 0, "too_close_to_tell": 1}, "on_each_pair's_order": {"agree": 3, "disagree": 0}, "mean_difference": -0.0633, "mean_absolute_difference_as_percent_of_the_mean_size": 19.6, "mean_absolute_difference_in_changes_between_members_as_percent_of_their_mean_size": 4.3}, "rev-vdW-DF2 against r²SCAN+rVV10": {"on_each_member's_sign": {"agree": 2, "disagree": 0, "too_close_to_tell": 1}, "on_each_pair's_order": {"agree": 3, "disagree": 0}, "mean_difference": 0.02, "mean_absolute_difference_as_percent_of_the_mean_size": 8.2, "mean_absolute_difference_in_changes_between_members_as_percent_of_their_mean_size": 5.3}, "RPBE against r²SCAN+rVV10": {"on_each_member's_sign": {"agree": 2, "disagree": 0, "too_close_to_tell": 1}, "on_each_pair's_order": {"agree": 3, "disagree": 0}, "mean_difference": 0.373, "mean_absolute_difference_as_percent_of_the_mean_size": 115.5, "mean_absolute_difference_in_changes_between_members_as_percent_of_their_mean_size": 8.5}}}]}